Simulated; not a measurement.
{"material": "amorphous Sb₄₄Se₅₆", "family": "infrared chalcogenide glasses", "design": {"base": "Sb", "second": "Se", "second_percent": 56, "third": null, "third_percent": 0, "fourth": null, "fourth_percent": 0}, "nominal_atomic_percent": {"Sb": 44.0, "Se": 56.0}, "method": "One cell of this glass, which learned potentials quenched from the melt and DFT then relaxed. One cell's values scatter about the glass's. The melts were cooled under a load, which was chosen to bring six trial glasses near their measured densities. So fast a quench leaves more disorder than a real glass has, and the composition may really crystallise or unmix. VASP then calculated the cells in r²SCAN+rVV10 at one k-point, without spin. A cell counts as relaxed if no force is over 0.15 eV/Å. A learned potential proposes how the ions follow a strain or a field, and directions in which it slides are pinned. That can leave one cell's modulus a fifth too high. The moduli are Voigt's averages, an upper bound. Neighbours are counted within 0.4 Å of the sum of their covalent radii but not across four-membered rings, and their means are over the atoms. The mean bond length averages each kind of bond's median. The formation energy is from the elements' crystals and molecules, whose runs had their own cutoff and k-meshes, with no correction. The electrons' responses are plain r²SCAN's. The spectrum is of independent electrons on a finer mesh, with the empty bands raised by HSE06's shift. Tauc's line is fitted where α is 100,000 to 400,000 per cm. The index is at 1550 nm, from that spectrum alone. The index leaves out the defects' absorption, below the Tauc gap or under 0.25 eV in r²SCAN. A nearly gapless cell's index can be a fifth from the others'.", "check_against_measurements": {"summary": "Against measurements on chalcogenide films and glasses, this method's mean error, and its root-mean-square error in a change, were: density 3% low and 4% (32 cases, and 1 with no value); Young's modulus 14% low and 20% (32 cases); index 7% high and 11% (18 cases); dielectric constant κ 4% high and 24% (8 cases, and 2 with no value); Tauc gap 22% low and 29% (27 cases). Over amorphous materials of all sorts, they were 1% high and 2% for 50 bond lengths, and 1% high and 13% for 53 coordination numbers. Between like materials the Tauc gap did no better than predicting no change. There were too few cases to judge dielectric constant κ. No formation energy or thermal conductivity was compared.", "properties": {"density": {"bar": "met", "least_change_taken_as_resolved": "10%"}, "Young's modulus": {"bar": "missed, with an error in a change of 20%, against a bar of 13% and 44% for predicting no change", "least_change_taken_as_resolved": "22%"}, "refractive index": {"bar": "missed, with an error in a change of 11%, against a bar of 3.5% and 22% for predicting no change", "least_change_taken_as_resolved": "13%"}, "mean bond length": {"bar": "missed, with an error in a change of 2.7% among films, against a bar of 2% and 22% for predicting no change", "least_change_taken_as_resolved": "4%"}, "mean coordination number": {"bar": "missed, with an error in a change of 13% (15% among films), against a bar of 10% and 69% for predicting no change", "least_change_taken_as_resolved": "17%"}}, "failed": {"Tauc gap, between like materials": "an error in a change of 29%, against a bar of 9% and 24% for predicting no change"}}, "atoms_in_the_cell": {"Sb": 44, "Se": 56}, "density_g_per_cm3": 5.254, "youngs_modulus_gpa": 23.147, "mean_coordination": 2.58, "mean_bond_length_angstrom": 2.667, "formation_energy_ev_per_atom": -0.169, "refractive_index": 3.548, "tauc_gap_ev": 1.07, "bulk_modulus_gpa": 16.701, "shear_modulus_gpa": 9.12, "hse06_gap_between_levels_at_gamma_ev": 0.859, "failures": ["It gave no response to a field. Its ε∞ was very uneven or far too large, as a level in the gap can make it, and is left out."], "structure_from_the_learned_potential": {"cubic_cell_side_angstrom": 14.521, "positions_angstrom": {"Sb": [[8.267, 5.951, 5.084], [8.737, 9.015, 12.695], [7.32, 0.721, 0.148], [9.965, 0.936, 2.81], [1.431, 4.085, 2.236], [10.06, 0.968, 10.287], [12.866, 6.963, 12.899], [6.04, 12.141, 8.075], [5.382, 12.397, 5.321], [9.32, 11.599, 9.838], [9.616, 4.685, 11.881], [13.588, 2.706, 12.338], [13.027, 13.537, 1.205], [2.411, 8.754, 12.428], [6.507, 1.514, 8.866], [7.65, 10.783, 6.083], [5.827, 8.253, 0.563], [4.319, 13.031, 1.867], [13.488, 1.999, 4.023], [5.17, 6.835, 9.901], [5.108, 0.861, 3.377], [1.294, 11.471, 10.02], [3.466, 6.436, 6.681], [0.716, 7.58, 9.409], [8.655, 2.16, 5.636], [10.789, 6.084, 8.41], [2.349, 14.168, 12.672], [5.823, 11.419, 12.289], [12.399, 9.218, 5.973], [9.23, 13.201, 13.62], [13.545, 8.034, 2.044], [1.492, 10.912, 2.463], [0.039, 6.462, 5.252], [5.815, 3.817, 12.847], [10.128, 5.836, 1.255], [6.268, 4.64, 2.015], [10.753, 12.339, 5.084], [12.705, 13.421, 12.668], [2.292, 4.354, 13.193], [2.587, 0.88, 8.805], [13.923, 14.025, 7.355], [4.712, 8.545, 4.335], [13.361, 13.503, 4.561], [12.11, 3.083, 7.268]], "Se": [[14.518, 0.312, 11.214], [7.767, 13.227, 11.239], [0.277, 6.719, 0.142], [3.73, 13.673, 10.48], [3.916, 9.924, 14.228], [11.838, 11.357, 7.314], [11.879, 2.878, 9.928], [10.961, 0.948, 12.827], [1.692, 13.358, 1.578], [9.081, 2.535, 1.049], [0.861, 2.555, 0.024], [10.74, 0.927, 6.755], [11.173, 8.084, 0.137], [7.558, 11.002, 14.24], [8.49, 7.237, 2.79], [1.478, 1.842, 3.527], [7.783, 14.048, 7.626], [13.551, 4.675, 3.118], [3.342, 5.214, 8.925], [7.977, 3.413, 7.815], [11.085, 10.039, 3.901], [4.171, 6.772, 12.282], [6.087, 9.85, 2.604], [3.301, 9.755, 10.166], [6.103, 4.475, 4.606], [0.246, 11.354, 4.737], [4.656, 2.632, 1.453], [12.502, 1.6, 1.568], [10.667, 10.45, 11.738], [7.418, 1.943, 12.263], [10.281, 7.014, 10.847], [11.332, 13.344, 9.697], [1.159, 11.732, 12.619], [8.301, 5.722, 13.883], [7.404, 14.147, 2.899], [14.479, 2.085, 7.073], [1.487, 8.257, 6.989], [1.95, 13.619, 7.025], [0.533, 4.602, 11.291], [1.31, 7.789, 3.416], [7.025, 9.441, 10.78], [13.819, 9.683, 9.854], [4.519, 1.597, 7.223], [10.201, 8.059, 6.908], [3.694, 2.67, 11.808], [13.967, 10.361, 0.934], [3.525, 10.606, 5.352], [1.951, 4.698, 5.537], [10.106, 4.066, 4.583], [13.382, 5.905, 8.449], [6.511, 8.439, 6.224], [4.323, 6.362, 1.531], [10.428, 13.037, 1.772], [6.774, 4.881, 10.6], [11.843, 4.64, 13.493], [4.913, 13.671, 13.915]]}}, "structure_relaxed_by_dft": {"cubic_cell_side_angstrom": 14.567, "positions_angstrom": {"Sb": [[8.097, 6.042, 5.171], [8.978, 8.788, 12.717], [7.308, 0.734, 0.324], [10.191, 0.947, 2.801], [1.822, 3.863, 2.172], [10.083, 0.983, 10.441], [12.8, 6.891, 13.075], [5.946, 12.499, 8.013], [5.384, 12.539, 5.212], [9.355, 11.557, 10.009], [9.648, 4.743, 12.101], [13.384, 2.501, 12.195], [13.386, 13.554, 1.001], [2.491, 8.744, 12.552], [6.158, 1.915, 9.053], [7.657, 11.006, 6.169], [5.806, 8.397, 0.712], [4.56, 13.118, 1.781], [13.726, 2.076, 3.937], [5.266, 6.872, 10.049], [4.997, 0.894, 3.402], [1.366, 11.377, 9.932], [3.655, 6.364, 6.827], [0.783, 7.493, 9.395], [8.228, 2.054, 5.833], [11.251, 5.617, 8.135], [2.335, 14.143, 12.707], [5.978, 11.374, 12.357], [12.622, 9.186, 5.767], [9.138, 13.132, 13.966], [13.857, 8.06, 2.092], [1.7, 11.117, 2.457], [0.264, 6.453, 5.219], [5.755, 3.746, 12.905], [10.067, 5.88, 1.374], [6.202, 4.733, 2.165], [10.823, 12.324, 5.093], [12.884, 13.296, 12.544], [2.162, 4.303, 13.094], [2.346, 0.983, 8.841], [13.706, 14.369, 7.229], [4.71, 8.663, 4.633], [13.373, 13.509, 4.351], [11.866, 3.498, 6.084]], "Se": [[14.386, 0.251, 10.994], [7.735, 13.183, 11.351], [0.33, 6.674, 0.141], [3.602, 13.767, 10.375], [3.821, 9.965, 14.436], [11.893, 11.175, 7.242], [11.862, 2.899, 10.08], [11.032, 0.62, 12.927], [1.594, 13.464, 1.337], [9.299, 2.376, 0.887], [1.053, 2.519, 0.019], [10.581, 1.368, 6.853], [11.219, 8.088, 0.34], [7.432, 11.037, 14.486], [8.342, 7.308, 2.854], [1.724, 1.719, 3.595], [7.642, 14.501, 8.013], [13.903, 4.623, 3.103], [3.392, 5.224, 9.116], [7.723, 3.641, 7.847], [11.16, 10.08, 3.822], [4.401, 6.894, 12.472], [5.981, 9.962, 2.829], [3.368, 9.675, 10.217], [5.811, 4.684, 4.73], [0.305, 11.475, 4.734], [4.626, 2.693, 1.485], [12.78, 1.482, 1.414], [10.759, 10.565, 11.958], [7.453, 1.92, 12.382], [10.27, 7.06, 11.068], [11.221, 13.411, 9.519], [1.189, 11.687, 12.53], [8.229, 5.777, 14.094], [7.523, 14.5, 3.081], [14.235, 2.343, 6.946], [1.666, 8.226, 7.005], [1.678, 13.79, 7.057], [0.352, 4.439, 11.239], [1.569, 7.907, 3.389], [7.176, 9.4, 10.876], [13.903, 9.574, 9.858], [4.295, 1.723, 7.264], [10.682, 7.419, 6.327], [3.684, 2.628, 11.756], [14.296, 10.329, 0.925], [3.582, 10.746, 5.697], [2.155, 4.701, 5.567], [9.511, 3.96, 4.397], [13.846, 5.652, 8.186], [6.543, 8.703, 6.549], [4.307, 6.432, 1.589], [10.344, 13.096, 1.867], [6.841, 4.895, 10.783], [11.824, 4.573, 13.747], [4.76, 13.809, 13.825]]}}, "run_times": ["melt and quench on a learned NEP in LAMMPS, and an anneal on PET-MAD-S 1.6, 6 runs (100 atoms): 1,279 to 1,336 s each on 4 vCPUs (Intel Xeon).", "r²SCAN+rVV10 relaxation in VASP, 6 runs (100 atoms): 529 to 1,456 s each on 16 vCPUs (AMD EPYC, Intel Xeon).", "r²SCAN response to a field in VASP, 4 runs (100 atoms): 1,819 to 2,669 s each on 16 vCPUs (AMD EPYC, Intel Xeon).", "r²SCAN+rVV10 force constants in VASP, 4 runs (100 atoms): 430 to 772 s each on 16 vCPUs (AMD EPYC, Intel Xeon).", "r²SCAN+rVV10 elastic constants in VASP, 6 runs (100 atoms): 702 to 1,080 s each on 16 vCPUs (AMD EPYC, Intel Xeon).", "HSE06 levels in VASP, 4 runs (100 atoms): 176 to 412 s each on 16 vCPUs (AMD EPYC, Intel Xeon).", "r²SCAN optical spectrum in VASP, 4 runs (100 atoms): 327 to 624 s each on 16 vCPUs (AMD EPYC, Intel Xeon)."]}